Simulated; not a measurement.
{"formula": "Ca3AsCl3", "space_group": "Pm-3m", "property": "point defect", "of": {"defect": "O on Cl's site"}, "method": {"name": "HSE06 supercell at one k-point, with the atoms held where r²SCAN+rVV10 left them after a search in PBEsol, and corrected for its size", "program": "VASP 6.6.1, with our DFT code for the band gap and the permittivities, and pydefect 0.10.1 for the correction", "known_error": "Only two deep acceptors' levels were checked, which were 0.06 and 0.13 eV deeper than measured; it binds localised holes less deeply than our study in r²SCAN, by up to 2 eV in the widest gaps."}, "notes": ["Only the nearest neighbours are listed, so longer bonds may be left out.", "The remaining notes are on the crystal's structure and ground state.", "The gap in r²SCAN+rVV10 is typically 20 to 30% too narrow, by our tests."], "caution": "Some of these results are doubtful; see the notes after them.", "values": {"host_band_gap_eV": 2.73, "stable_charges": [0, -1], "further_charges_may_be_stable": true, "transition_levels": [{"charges": "0/-1", "above_valence_band_eV": null, "below_conduction_band_eV": null}]}, "structure": {"cell": {"a": 5.716}, "sites": [["Ca", "3c", 0, 0.5, 0.5], ["As", "1b", 0.5, 0.5, 0.5], ["Cl", "3d", 0.5, 0, 0]], "relaxed_in": "r²SCAN+rVV10", "starting_structure": "a calculated one from the Materials Project"}, "ground_state": {"method": "r²SCAN+rVV10", "program": "our DFT code", "energy_above_hull_meV_per_atom": 0, "magnetic_order": "none"}, "notes_on_the_results": {"notes": ["Charges from +1 to −1 were calculated, in a supercell of 56 atoms whose images lie 11.4 Å apart. There, at one k-point, VASP relaxed eight defect structures with PBEsol, and then, with r²SCAN+rVV10, the best at each charge that the defect held. A relaxation stops, often at its first step in the second functional, once it is predicted to gain under 4 meV more in the first or 8 meV in the second, and that gain is counted. One that runs out of steps may have up to 50 meV left. The size correction (after Kumagai and Oba) uses a static permittivity of 9.4.", "VASP then ran HSE06 on two of the defect's structures and on the perfect cell, with the atoms held. Those are the states that were stable in r²SCAN or might become so, and the hybrid hasn't tested any other charge. The valence-band top is the perfect cell's highest level, moved by r²SCAN's step from its k-point to the true top, and the gap of 2.7 eV is HSE06's by our DFT code.", "As the Fermi level rises through the gap, the defect's charge goes from 0 to −1. (0/−1) isn't settled: at a charge of 0, the study in r²SCAN traps its hole, and the hybrid binds it less than that study does, and by under 0.6 eV if at all, on a structure from that study. It isn't known whether the defect can turn positive.", "Counting from the valence-band top, the study from r²SCAN+rVV10's energies, in the same gap, has (0/−1) at 0.56 eV.", "At a charge of −1, it has 3 Ca at 2.17 to 2.22 Å, where Cl had 4 Ca at 2.86 Å, and lies 0.4 Å off the site, and 2 Ca atoms have moved 0.6 to 0.8 Å towards the defect's site.", "The study in r²SCAN traps a hole 0.56 eV from the valence-band top, at a charge of 0. Methods can differ by half an eV or more on such a carrier, even on one structure.", "These further numbers aren't settled. A state at a charge of 0 isn't counted, since a carrier is bound less than in the study in r²SCAN. If it is counted, then by HSE06's own states, at 0 and −1, (0/−1) lies 0.12 eV above the valence-band top.", "No starting structure put a second hole into the first one's distortion, so a state with two may lie lower than any here, which would deepen its level or add one.", "HSE06 often makes so wide a gap too narrow, by a few tenths of an eV or, in the widest, by over 2 eV, so levels may lie further from one edge or both than is given, and one just inside the true gap may be missed."]}, "run_times": {"this_property": ["Our DFT code, r²SCAN single point, 2 runs (7 atoms): 3 s (54 k-points) and 5 s (256 k-points) on 4 vCPUs (Intel Xeon).", "Our DFT code, r²SCAN single point with band energies, 3 runs (7 atoms): from 3 s (54 k-points, bands at 3 k-points) to 6 s (54 k-points, bands at 36 k-points) on 4 vCPUs (Intel Xeon), summing to 13 s.", "Our DFT code, HSE06 single point (7 atoms, 54 k-points): 40 s on 16 vCPUs (Intel Xeon).", "Our DFT code, r²SCAN DFPT Γ-point phonons, permittivity and Born charges with their ground state (7 atoms, 5×5×5 k-mesh, 6×6×6 k-mesh for the field's response in a reduced basis): 52 s on 16 vCPUs (Intel Xeon).", "pydefect, finite-size charge corrections, 15 runs: 2 to 3 s each on 4 vCPUs (AMD EPYC), summing to 34 s.", "Its runs, timed or not, include those on the perfect crystal, and the semilocal search for the defect's structures."]}}